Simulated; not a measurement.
{"formula": "AgSiBO4", "space_group": "I-4", "property": "piezoelectric response", "method": {"name": "r²SCAN, from the Berry phases and stresses of strained cells, the Born charges and the vibrations at Γ, at 0 K", "program": "dft", "known_error": "In our tests of r²SCAN on three crystals like wurtzite, d₃₃ was 2 to 20% from the measured one, and a soft crystal's coefficients, or those whose electrons' and atoms' parts largely cancel, can be much further off."}, "notes": ["The coefficients are the independent ones of one domain, in Voigt's notation, with x along a and y in the plane of a and b. e is for a held strain, and d for a free crystal. Both change sign in the inverted crystal.", "The remaining notes are on the crystal's structure and ground state.", "r²SCAN puts Cu's and Ag's filled d levels too high, so such a compound's gap is typically 0.8 to 1.5 eV too narrow, and can close."], "caution": "Some of these results are doubtful; see the notes after them.", "values": {"largest_longitudinal_e_C_per_m2": 0.12, "largest_longitudinal_d_pC_per_N": 1.0, "largest_shear_d_pC_per_N": 4.8, "size_of_hydrostatic_d_pC_per_N": 0.0, "largest_longitudinal_g_mV_m_per_N": 17.0, "largest_thickness_coupling_k2_percent": 0.1, "largest_shear_thickness_coupling_k2_percent": 0.7, "largest_clamped_film_e31f_C_per_m2": 0.31, "largest_harvesting_figure_GPa": 1.6, "e_C_per_m2": {"e14": -0.01, "e15": -0.05, "e31": 0.09, "e36": -0.3}, "d_pC_per_N": {"d14": -0.2, "d15": -1.0, "d31": 0.5, "d36": -4.7}, "elastic_constants_GPa": {"C11": 233, "C12": 68.8, "C13": 106, "C33": 199, "C44": 49.3, "C66": 63.0, "C16": -2.5}}, "structure": {"cell": {"a": 4.757, "c": 6.935}, "sites": [["Ag", "2a", 0, 0, 0], ["Si", "2b", 0, 0, 0.5], ["B", "2c", 0, 0.5, 0.25], ["O", "8g", 0.1022, 0.2649, 0.3692]], "relaxed_in": "r²SCAN", "starting_structure": "a calculated one from the Alexandria database"}, "ground_state": {"method": "r²SCAN", "program": "dft", "energy_above_hull_meV_per_atom": 40, "magnetic_order": "none"}, "notes_on_the_results": {"notes": ["The longitudinal e is largest in size along (x, y, z) = (0.58, 0.58, 0.58), at −0.12 C/m². Of that, +0.40 comes from the electrons with the atoms held, and −0.52 from the atoms' shifts.", "A plate's most nearly longitudinal thickness vibration has a coupling k² of up to 0.1%, with the plate's normal along (x, y, z) = (0.57, 0.57, 0.58). Along it, the static permittivity with the cell held is 6.6, and the stiffness against stretching is 208 GPa. A shear thickness vibration's k² is up to 0.7%, with the normal along (x, y, z) = (0.03, 0.70, 0.71). Its motion is along (x, y, z) = (0.97, 0.13, −0.18), with an e of 0.16 C/m² in size and a stiffness at zero field of 56.0 GPa. The static permittivity along that normal is 6.6.", "In a film that its substrate holds in the plane, the transverse coefficient e₃₁,f, which is the charge on its faces for a stretch in the plane, is up to 0.31 C/m² in size, with the film's normal along c. With that normal, e₃₁,f is −0.31 C/m² for a stretch along (x, y, z) = (0.60, 0.80, 0.00), against +0.31 for one across that. Of the −0.31, +0.33 comes from the electrons with the atoms held, and −0.64 from the atoms' shifts, to which the vibration at 948 cm⁻¹ (72% O, 17% Si and 11% B, by kinetic energy) gives −0.62. The harvesting figure e₃₁,f²/ε is up to 1.6 GPa, with the normal along c, where the film's relative permittivity is 6.9.", "In size, the largest longitudinal d is 1.0 pC/N, along (x, y, z) = (0.63, 0.51, 0.58). The largest voltage coefficient g of a plate with electrodes on its faces, which is d over the free crystal's permittivity, both along its normal, is 17.0 mV m/N, along (x, y, z) = (0.64, 0.52, 0.57). The largest shear coefficient of any cut is 4.8 pC/N in size, with the field along c, and the shear in the plane normal to the field. The crystal isn't polar, so an equal pressure on all sides gives no polarisation.", "The electrons' and the atoms' parts largely cancel, so e and the figures that follow from it are rough."]}, "run_times": {"this_property": ["r²SCAN DFPT Γ-point phonons, permittivity and Born charges with their ground state (7 atoms, 5×5×5 k-mesh, further k-points of its own for the field's response): 20 s on 16 vCPUs (Intel Xeon).", "r²SCAN single point with Berry-phase polarisation, 5 runs (7 atoms, 6×6×6 k-mesh): 7 to 29 s each on 4 vCPUs (Intel Xeon), summing to 89 s.", "Together these used 11 vCPU-minutes."]}}